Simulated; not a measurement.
{"formula": "La6Ti3S14", "space_group": "P3", "property": "electric field gradients and quadrupole couplings", "method": {"name": "r²SCAN", "program": "dft", "known_error": "In our tests on 74 crystals, none a known magnet or with a U, 83 quadrupole couplings lay typically 10% from the measured ones, but small ones can be far off, and in four salts with nearly degenerate d orbitals Fe's Mössbauer splittings were mostly 1.6 to 3 times too large."}, "notes": ["The gradients are for atoms at rest. Vzz is the tensor's principal value of largest size. A coupling is the size of eQVzz/h, for the isotope's tabulated quadrupole moment Q (Stone, IAEA, INDC(NDS)-0833, 2021). A site's number counts its element's sites in the structure's order.", "The gradients are those of the magnetic state, whose order, uneven filling of the orbitals or slight distortion can give a site a gradient or an asymmetry that the structure's symmetry forbids. Where it makes a site's atoms differ, the largest is given. An NQR line leaves out the hyperfine field of that order, which would split it.", "The remaining notes are on the crystal's structure and ground state.", "r²SCAN can choose the wrong magnetic order, or give one to a crystal that really has none."], "caution": "Some of these results are doubtful; see the notes after them.", "structure": {"cell": {"a": 10.378, "c": 5.892}, "sites": [["La", "3d", 0.0237, 0.4605, 0], ["La", "3d", 0.3084, 0.2064, 0.4978], ["Ti", "1a", 0, 0, 0.0764], ["Ti", "1b", "1/3", "2/3", 0.583], ["Ti", "1c", "2/3", "1/3", 0.7327], ["S", "1a", 0, 0, 0.6966], ["S", "1b", "1/3", "2/3", 0.203], ["S", "3d", 0.0807, 0.2294, 0.2226], ["S", "3d", 0.1864, 0.7492, 0.7282], ["S", "3d", 0.4266, 0.2473, 0.9674], ["S", "3d", 0.51, 0.0937, 0.5001]], "relaxed_in": "r²SCAN", "starting_structure": "a calculated one from the Alexandria database"}, "values": {"sites": {"La1": {"Vzz_1e21_V_per_m2": 8.93, "asymmetry": 0.7, "Vzz_axis": "at 61° to its shortest bond (to S)", "isotope": "139La", "quadrupole_coupling_size_MHz": 44.5, "highest_NQR_line_MHz": 9.03}, "La2": {"Vzz_1e21_V_per_m2": 10.6, "asymmetry": 0.92, "Vzz_axis": "at 85° to its shortest bond (to S)", "isotope": "139La", "quadrupole_coupling_size_MHz": 52.6, "highest_NQR_line_MHz": 10.3}, "Ti1": {"Vzz_1e21_V_per_m2": -1.2, "asymmetry": 0.0, "isotope": "49Ti", "quadrupole_coupling_size_MHz": 7.19, "highest_NQR_line_MHz": 1.54}, "Ti2": {"Vzz_1e21_V_per_m2": -1.23, "asymmetry": 0.0, "isotope": "49Ti", "quadrupole_coupling_size_MHz": 7.38, "highest_NQR_line_MHz": 1.58}, "Ti3": {"Vzz_1e21_V_per_m2": 5.28, "asymmetry": 0.0, "isotope": "49Ti", "quadrupole_coupling_size_MHz": 31.5, "highest_NQR_line_MHz": 6.75}, "S1": {"Vzz_1e21_V_per_m2": -1.32, "asymmetry": 0.0, "isotope": "33S", "quadrupole_coupling_size_MHz": 2.22, "highest_NQR_line_MHz": 1.11}, "S2": {"Vzz_1e21_V_per_m2": -1.49, "asymmetry": 0.0, "isotope": "33S", "quadrupole_coupling_size_MHz": 2.5, "highest_NQR_line_MHz": 1.25}, "S3": {"Vzz_1e21_V_per_m2": 1.02, "asymmetry": 0.87, "isotope": "33S", "quadrupole_coupling_size_MHz": 1.71, "highest_NQR_line_MHz": 0.955}, "S4": {"Vzz_1e21_V_per_m2": 0.92, "asymmetry": 0.92, "isotope": "33S", "quadrupole_coupling_size_MHz": 1.55, "highest_NQR_line_MHz": 0.877}, "S5": {"Vzz_1e21_V_per_m2": 2.18, "asymmetry": 0.5, "isotope": "33S", "quadrupole_coupling_size_MHz": 3.67, "highest_NQR_line_MHz": 1.91}, "S6": {"Vzz_1e21_V_per_m2": 2.65, "asymmetry": 0.46, "isotope": "33S", "quadrupole_coupling_size_MHz": 4.44, "highest_NQR_line_MHz": 2.3}}}, "ground_state": {"method": "r²SCAN", "program": "dft", "energy_above_hull_meV_per_atom": 16, "magnetic_order": "antiferromagnetic"}, "notes_on_the_results": {"notes": ["Where the asymmetry is near 1, Vzz's sign and axis say little.", "The remaining notes are on the crystal's structure and ground state.", "Without a U, the gap in r²SCAN of a compound with moments on an open d shell can be several times too narrow."]}, "run_times": {"this_property": ["r²SCAN single point with electric field gradients (46 atoms, 4×4×4 k-mesh, spin-polarised): 95 s on 16 vCPUs (AMD EPYC)."]}}